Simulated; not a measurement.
{"series": "recombinative desorption, as the site changes (reaction: CH₃* + H* → CH₄(g); crystal: Si; face: (001)-2×1 with rebonded SB steps; cover of the other sites: H)", "what_changes": "the site", "about": "These values are gathered from the members' own records, and the series may have further members that aren't given here. A pair of members is compared in the methods that have both. The methods disagree on it if two put it in opposite orders, each by more than any stated margin, and it's otherwise too close to tell if one is within that margin. Signs are counted likewise. A percentage is null where the mean size is within the margin. Agreement between methods doesn't show that they're right.", "quantities": [{"quantity": "the barrier from the lowest earlier minimum on the surface to the saddle, in eV", "methods_and_checks": ["Plane-wave PAW DFT on slabs in the DFT code, with no zero-point terms. A learned potential proposed the structures, r²SCAN+rVV10 converged them, and any other method is a single point on those. This sort of step missed our check against measurements. Against 6 measured barriers to the desorption of H₂ from Si, Ge and diamond, and of HCl and HBr from Ge, with zero-point terms added and the lowest of our mechanisms for each, r²SCAN+rVV10 was off by 0.33 eV on average (15% of their mean size), and too high in 4. On the same structures the error was 0.34 eV (15%) in HSE06-D3(BJ), 0.43 eV (19%) in rev-vdW-DF2, 0.49 eV (21%) in RPBE. Of 8 differences over 0.3 eV between those cases, r²SCAN+rVV10 had the right sign in 8, and was off by 0.63 eV (39%) on average. Most of the references rest on desorption peaks with an assumed prefactor, and are uncertain by about 15%. The largest misses, on diamond, are each for one mechanism. RPBE has no dispersion term, so can put a state that dispersion binds, as it does a large adsorbed molecule, far too high. The methods' agreement is therefore also counted without it. A value “on a cluster” is a hybrid's on the slab, corrected to the named method on a cluster that is cut from it, and so isn't independent of that hybrid's."], "members": [{"member": "at the two atoms of the upper terrace's last dimer (Si–CH₃ and Si–H)", "note": "Its own record lists a doubt. In one of its states a bare dimer is flat, and the methods disagree on what that costs.", "r²SCAN+rVV10": 2.85, "CCSD(T) on a cluster": 3.09, "HSE06-D3(BJ)": 2.84, "rev-vdW-DF2": 2.69, "RPBE": 2.71, "ωB97M-V on a cluster": 3.11}, {"member": "at two neighbouring rebonded atoms at a step's foot (Si–CH₃ and Si–H)", "note": "Its own record lists a doubt.", "r²SCAN+rVV10": 3.08, "CCSD(T) on a cluster": 3.37, "HSE06-D3(BJ)": 3.07, "rev-vdW-DF2": 2.86, "RPBE": 2.9, "ωB97M-V on a cluster": 3.37}], "agreement": {"margin": 0.03, "all methods but CCSD(T) on a cluster and RPBE and ωB97M-V on a cluster": {"on_each_member's_sign": {"agree": 2, "disagree": 0}, "on_each_pair's_order": {"agree": 1, "disagree": 0}}, "all methods": {"on_each_member's_sign": {"agree": 2, "disagree": 0}, "on_each_pair's_order": {"agree": 1, "disagree": 0}}, "HSE06-D3(BJ) against r²SCAN+rVV10": {"on_each_member's_sign": {"agree": 2, "disagree": 0}, "on_each_pair's_order": {"agree": 1, "disagree": 0}, "mean_difference": -0.01, "mean_absolute_difference_as_percent_of_the_mean_size": 0.3, "mean_absolute_difference_in_changes_between_members_as_percent_of_their_mean_size": 0.0}, "rev-vdW-DF2 against r²SCAN+rVV10": {"on_each_member's_sign": {"agree": 2, "disagree": 0}, "on_each_pair's_order": {"agree": 1, "disagree": 0}, "mean_difference": -0.19, "mean_absolute_difference_as_percent_of_the_mean_size": 6.4, "mean_absolute_difference_in_changes_between_members_as_percent_of_their_mean_size": 26.1}, "CCSD(T) on a cluster against r²SCAN+rVV10": {"on_each_member's_sign": {"agree": 2, "disagree": 0}, "on_each_pair's_order": {"agree": 1, "disagree": 0}, "mean_difference": 0.265, "mean_absolute_difference_as_percent_of_the_mean_size": 8.9, "mean_absolute_difference_in_changes_between_members_as_percent_of_their_mean_size": 21.7}, "RPBE against r²SCAN+rVV10": {"on_each_member's_sign": {"agree": 2, "disagree": 0}, "on_each_pair's_order": {"agree": 1, "disagree": 0}, "mean_difference": -0.16, "mean_absolute_difference_as_percent_of_the_mean_size": 5.4, "mean_absolute_difference_in_changes_between_members_as_percent_of_their_mean_size": 17.4}, "ωB97M-V on a cluster against r²SCAN+rVV10": {"on_each_member's_sign": {"agree": 2, "disagree": 0}, "on_each_pair's_order": {"agree": 1, "disagree": 0}, "mean_difference": 0.275, "mean_absolute_difference_as_percent_of_the_mean_size": 9.3, "mean_absolute_difference_in_changes_between_members_as_percent_of_their_mean_size": 13.0}}}, {"quantity": "the largest rise on the whole way from the reactants to the products, any desorption included, in eV", "methods_and_checks": ["Plane-wave PAW DFT on slabs in the DFT code, with no zero-point terms. A learned potential proposed the structures, r²SCAN+rVV10 converged them, and any other method is a single point on those. This sort of step missed our check against measurements. Against 6 measured barriers to the desorption of H₂ from Si, Ge and diamond, and of HCl and HBr from Ge, with zero-point terms added and the lowest of our mechanisms for each, r²SCAN+rVV10 was off by 0.33 eV on average (15% of their mean size), and too high in 4. On the same structures the error was 0.34 eV (15%) in HSE06-D3(BJ), 0.43 eV (19%) in rev-vdW-DF2, 0.49 eV (21%) in RPBE. Of 8 differences over 0.3 eV between those cases, r²SCAN+rVV10 had the right sign in 8, and was off by 0.63 eV (39%) on average. Most of the references rest on desorption peaks with an assumed prefactor, and are uncertain by about 15%. The largest misses, on diamond, are each for one mechanism. RPBE has no dispersion term, so can put a state that dispersion binds, as it does a large adsorbed molecule, far too high. The methods' agreement is therefore also counted without it. A value “on a cluster” is a hybrid's on the slab, corrected to the named method on a cluster that is cut from it, and so isn't independent of that hybrid's."], "members": [{"member": "at the two atoms of the upper terrace's last dimer (Si–CH₃ and Si–H)", "note": "Its own record lists a doubt. In one of its states a bare dimer is flat, and the methods disagree on what that costs.", "r²SCAN+rVV10": 2.85, "CCSD(T) on a cluster": 3.09, "HSE06-D3(BJ)": 2.84, "rev-vdW-DF2": 2.69, "RPBE": 2.71, "ωB97M-V on a cluster": 3.11}, {"member": "at two neighbouring rebonded atoms at a step's foot (Si–CH₃ and Si–H)", "note": "Its own record lists a doubt.", "r²SCAN+rVV10": 3.08, "CCSD(T) on a cluster": 3.37, "HSE06-D3(BJ)": 3.07, "rev-vdW-DF2": 2.86, "RPBE": 2.9, "ωB97M-V on a cluster": 3.37}], "agreement": {"margin": 0.03, "all methods but CCSD(T) on a cluster and RPBE and ωB97M-V on a cluster": {"on_each_member's_sign": {"agree": 2, "disagree": 0}, "on_each_pair's_order": {"agree": 1, "disagree": 0}}, "all methods": {"on_each_member's_sign": {"agree": 2, "disagree": 0}, "on_each_pair's_order": {"agree": 1, "disagree": 0}}, "HSE06-D3(BJ) against r²SCAN+rVV10": {"on_each_member's_sign": {"agree": 2, "disagree": 0}, "on_each_pair's_order": {"agree": 1, "disagree": 0}, "mean_difference": -0.01, "mean_absolute_difference_as_percent_of_the_mean_size": 0.3, "mean_absolute_difference_in_changes_between_members_as_percent_of_their_mean_size": 0.0}, "rev-vdW-DF2 against r²SCAN+rVV10": {"on_each_member's_sign": {"agree": 2, "disagree": 0}, "on_each_pair's_order": {"agree": 1, "disagree": 0}, "mean_difference": -0.19, "mean_absolute_difference_as_percent_of_the_mean_size": 6.4, "mean_absolute_difference_in_changes_between_members_as_percent_of_their_mean_size": 26.1}, "CCSD(T) on a cluster against r²SCAN+rVV10": {"on_each_member's_sign": {"agree": 2, "disagree": 0}, "on_each_pair's_order": {"agree": 1, "disagree": 0}, "mean_difference": 0.265, "mean_absolute_difference_as_percent_of_the_mean_size": 8.9, "mean_absolute_difference_in_changes_between_members_as_percent_of_their_mean_size": 21.7}, "RPBE against r²SCAN+rVV10": {"on_each_member's_sign": {"agree": 2, "disagree": 0}, "on_each_pair's_order": {"agree": 1, "disagree": 0}, "mean_difference": -0.16, "mean_absolute_difference_as_percent_of_the_mean_size": 5.4, "mean_absolute_difference_in_changes_between_members_as_percent_of_their_mean_size": 17.4}, "ωB97M-V on a cluster against r²SCAN+rVV10": {"on_each_member's_sign": {"agree": 2, "disagree": 0}, "on_each_pair's_order": {"agree": 1, "disagree": 0}, "mean_difference": 0.275, "mean_absolute_difference_as_percent_of_the_mean_size": 9.3, "mean_absolute_difference_in_changes_between_members_as_percent_of_their_mean_size": 13.0}}}, {"quantity": "the reaction energy, in eV", "methods_and_checks": ["Plane-wave PAW DFT on slabs in the DFT code, with no zero-point terms. A learned potential proposed the structures, r²SCAN+rVV10 converged them, and any other method is a single point on those. This sort of step missed our check against measurements. Against 6 measured barriers to the desorption of H₂ from Si, Ge and diamond, and of HCl and HBr from Ge, with zero-point terms added and the lowest of our mechanisms for each, r²SCAN+rVV10 was off by 0.33 eV on average (15% of their mean size), and too high in 4. On the same structures the error was 0.34 eV (15%) in HSE06-D3(BJ), 0.43 eV (19%) in rev-vdW-DF2, 0.49 eV (21%) in RPBE. Of 8 differences over 0.3 eV between those cases, r²SCAN+rVV10 had the right sign in 8, and was off by 0.63 eV (39%) on average. Most of the references rest on desorption peaks with an assumed prefactor, and are uncertain by about 15%. The largest misses, on diamond, are each for one mechanism. RPBE has no dispersion term, so can put a state that dispersion binds, as it does a large adsorbed molecule, far too high. The methods' agreement is therefore also counted without it. A value “on a cluster” is a hybrid's on the slab, corrected to the named method on a cluster that is cut from it, and so isn't independent of that hybrid's."], "members": [{"member": "at the two atoms of the upper terrace's last dimer (Si–CH₃ and Si–H)", "note": "Its own record lists a doubt. In one of its states a bare dimer is flat, and the methods disagree on what that costs.", "r²SCAN+rVV10": 1.85, "HSE06-D3(BJ)": 1.85, "rev-vdW-DF2": 1.68, "RPBE": 1.43}, {"member": "at two neighbouring rebonded atoms at a step's foot (Si–CH₃ and Si–H)", "note": "Its own record lists a doubt.", "r²SCAN+rVV10": 2.1, "HSE06-D3(BJ)": 2.12, "rev-vdW-DF2": 2.07, "RPBE": 1.72}], "agreement": {"margin": 0.03, "all methods but RPBE": {"on_each_member's_sign": {"agree": 2, "disagree": 0}, "on_each_pair's_order": {"agree": 1, "disagree": 0}}, "all methods": {"on_each_member's_sign": {"agree": 2, "disagree": 0}, "on_each_pair's_order": {"agree": 1, "disagree": 0}}, "HSE06-D3(BJ) against r²SCAN+rVV10": {"on_each_member's_sign": {"agree": 2, "disagree": 0}, "on_each_pair's_order": {"agree": 1, "disagree": 0}, "mean_difference": 0.01, "mean_absolute_difference_as_percent_of_the_mean_size": 0.5, "mean_absolute_difference_in_changes_between_members_as_percent_of_their_mean_size": 8.0}, "rev-vdW-DF2 against r²SCAN+rVV10": {"on_each_member's_sign": {"agree": 2, "disagree": 0}, "on_each_pair's_order": {"agree": 1, "disagree": 0}, "mean_difference": -0.1, "mean_absolute_difference_as_percent_of_the_mean_size": 5.1, "mean_absolute_difference_in_changes_between_members_as_percent_of_their_mean_size": 56.0}, "RPBE against r²SCAN+rVV10": {"on_each_member's_sign": {"agree": 2, "disagree": 0}, "on_each_pair's_order": {"agree": 1, "disagree": 0}, "mean_difference": -0.4, "mean_absolute_difference_as_percent_of_the_mean_size": 20.3, "mean_absolute_difference_in_changes_between_members_as_percent_of_their_mean_size": 16.0}}}]}